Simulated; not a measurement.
{"property": "migration barrier of a dopant or an impurity", "host": "Ta", "host_structure": "bcc", "guest": "O", "defect": "interstitial O", "definition": "The highest point of the lowest path that was found on which the guest can travel without end in at least one direction, counted from the defect's lowest form (a form is a relaxed local minimum). As for diffusion in equilibrium, the path needn't pass through that form, though a guest that starts there has to get out of it first. The guest may take a host atom's site while that atom stays beside it (within 3.3 Å for the lowest form, unless the path has a lower one, and about 4.7 Å on the way). It leaves out the energy to form the defect, and any trapping at others.", "method": "Plane-wave PAW DFT in our DFT code, on the host's r²SCAN lattice, with the supercell fixed and all atoms free. Forms were relaxed from many starts and joined by climbing-image elastic bands, in r²SCAN at 420 eV, in 128 sites with 2×2×2 k-points. In all it took 10 relaxations and 7 bands in r²SCAN. r²SCAN's barrier is from single points on the deciding structures, at 520 eV with 4×4×4 k-points. It has no spin polarisation. There is no zero-point, thermal, spin–orbit or added dispersion term.", "known_errors": "r²SCAN missed 13 measured barriers of H, C, N and O in elemental metals by 0.18 eV on average (at worst 0.60 too high). No compound was checked. The search can miss a lower form or path. A second one, with other random starts and twice the effort, moved 3 of 97 barriers by over 0.1 eV. VASP, on the same structures, came within 0.02 eV of 18 r²SCAN barriers of closed-shell defects in hosts with a gap, on average, and 0.11 at worst.", "migration_barrier_eV": {"r2SCAN": 1.08}, "r2SCAN_barrier_is_for_travel": "in all three dimensions", "directions": {"about": "These are r²SCAN's as relaxed, and those by extent count from form A. Directions and planes are in the conventional cell, and stand for their equivalents, which together may span more dimensions than one path does. All but the lowest had a lighter search, and so are upper bounds.", "r2SCAN_barriers_by_extent_of_travel_eV": {"in all three dimensions": 1.07}}, "path": {"about": "Structures and energies here are r²SCAN's as relaxed, before the final single points, and energies count from form A. A letter stands for all of a form's copies by symmetry, and a hop may be taken either way. Up to five of the lowest forms are listed, with those on the path. Other atoms than those named may lie well off their sites.", "forms": {"A": {"r2SCAN_energy_eV": 0.0, "is": "O between the sites. Nearest to the guest are 2 Ta at 2.02 Å and 4 Ta at 2.28 Å."}}, "hops": [{"hop": 1, "between": ["A", "A"], "largest_moves": "O by 1.6 Å", "r2SCAN_energies_along_it_eV": [0.0, 0.49, 1.07, 0.51, 0.0], "is_the_highest": true}], "a_sequence_of_hops_that_repeats": [1], "at_the_highest_saddle": "Nearest to the guest are 4 Ta at 2.03 Å."}, "r2SCAN_as_relaxed_by_sites_in_the_supercell_eV": {"128": 1.07}, "structures": {"about": "The cells are the host's r²SCAN ones. The atoms are those within 4.5 Å of the guest, in Å from it, as r²SCAN relaxed them. The saddle needn't lie beside the lowest form.", "space_group": "Im-3m (229)", "conventional_cell_ang": [[3.305, 0.0, 0.0], [0.0, 3.305, 0.0], [0.0, 0.0, 3.305]], "supercell_ang": [[0.0, 13.219, 0.0], [13.219, 0.0, 0.0], [0.0, 0.0, -13.219]], "lowest_form": ["O 0.00 0.00 0.00", "Ta 0.00 -2.02 -0.01", "Ta 0.00 2.02 -0.01", "Ta 1.61 0.00 -1.61", "Ta 1.61 0.00 1.61", "Ta -1.61 0.00 -1.61", "Ta -1.61 0.00 1.61", "Ta 0.00 -1.67 3.30", "Ta 0.00 1.67 3.30", "Ta 3.30 -1.67 -0.01", "Ta 3.30 1.67 0.00", "Ta -3.31 -1.67 -0.01", "Ta -3.31 1.67 -0.01", "Ta 0.00 -1.67 -3.31", "Ta 0.00 1.67 -3.31", "Ta 1.69 -3.36 1.69", "Ta 1.69 3.36 1.69", "Ta -1.69 -3.36 1.69", "Ta -1.69 3.36 1.69", "Ta 1.69 -3.37 -1.70", "Ta 1.69 3.37 -1.70", "Ta -1.69 3.37 -1.70", "Ta -1.69 -3.37 -1.70"], "highest_saddle": ["O 0.00 0.00 0.00", "Ta -1.83 0.00 0.88", "Ta 0.00 1.83 -0.88", "Ta 1.83 0.00 0.88", "Ta 0.00 -1.83 -0.88", "Ta 0.00 1.72 2.55", "Ta -1.72 0.00 -2.55", "Ta 0.00 -1.72 2.55", "Ta 1.72 0.00 -2.55", "Ta 1.66 3.32 0.84", "Ta -1.66 3.32 0.84", "Ta -3.32 1.66 -0.84", "Ta -3.32 -1.66 -0.84", "Ta -1.66 -3.32 0.84", "Ta 3.32 1.66 -0.84", "Ta 3.32 -1.66 -0.84", "Ta 1.66 -3.32 0.84", "Ta -1.66 0.00 4.12", "Ta 1.66 0.00 4.12", "Ta 0.00 1.66 -4.12", "Ta 0.00 -1.66 -4.12"]}, "warnings_in_any_run_including_those_set_aside": {"cutoff_below_recommended": "The cutoff of 420 eV is below the recommended 500 eV."}, "run_times": ["a stretch of the search, which is many r²SCAN relaxations and elastic bands, in our DFT code (129 atoms): 4,957 s on 32 vCPUs (AMD EPYC).", "r²SCAN single point, at the higher cutoff and on the finer mesh, in our DFT code, 2 runs (129 atoms): 471 to 503 s each on 16 vCPUs (AMD EPYC)."]}